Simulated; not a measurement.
{"formula": "CrNiPt6", "space_group": "P4/mmm", "property": "electric field gradients and quadrupole couplings", "method": {"name": "r²SCAN", "program": "dft", "known_error": "These runs use the DFT code's usual PAW data, as the ground state did."}, "notes": ["The gradients are for atoms at rest. Vzz is the tensor's principal value of largest size. A coupling is the size of eQVzz/h, for the isotope's tabulated quadrupole moment Q (Stone, IAEA, INDC(NDS)-0833, 2021). A site's number counts its element's sites in the structure's order.", "Spin–orbit coupling is left out, which can move the gradients at and beside Pt. In our tests it moved some heavy elements' by next to nothing, and Bi's in Bi₂Se₃ by over half.", "The gradients are those of the magnetic state, whose order, uneven filling of the orbitals or slight distortion can give a site a gradient or an asymmetry that the structure's symmetry forbids. Where it makes a site's atoms differ, the largest is given. An NQR line leaves out the hyperfine field of that order, which would split it.", "The remaining notes are on the crystal's structure and ground state.", "r²SCAN puts the magnetic metals Cr, Fe and Co too low in energy beside many of their compounds, so one that has been made can seem unstable, most of all where that element is among its competing phases.", "r²SCAN can give a metal moments that are too large, or that the real one lacks, and can choose the wrong order."], "caution": "Some of these results are doubtful; see the notes after them.", "values": {"sites": {"Cr": {"Vzz_1e21_V_per_m2": 0.29, "asymmetry": 0.0, "isotope": "53Cr", "quadrupole_coupling_size_MHz": 1.04, "highest_NQR_line_MHz": 0.518}, "Ni": {"Vzz_1e21_V_per_m2": null}, "Pt1": {"Vzz_1e21_V_per_m2": -5.88, "asymmetry": 0.0, "Vzz_axis": "along c"}, "Pt2": {"Vzz_1e21_V_per_m2": -1.96, "asymmetry": 0.0, "Vzz_axis": "along c"}, "Pt3": {"Vzz_1e21_V_per_m2": -3.49, "asymmetry": 0.09, "Vzz_axis": "at right angles to c"}}}, "structure": {"cell": {"a": 3.876, "c": 7.745}, "sites": [["Cr", "1a", 0, 0, 0], ["Ni", "1b", 0, 0, 0.5], ["Pt", "1c", 0.5, 0.5, 0], ["Pt", "1d", 0.5, 0.5, 0.5], ["Pt", "4i", 0, 0.5, 0.2521]], "relaxed_in": "r²SCAN", "starting_structure": "a calculated one from the Alexandria database"}, "ground_state": {"method": "r²SCAN", "program": "dft", "energy_above_hull_meV_per_atom": 2, "magnetic_order": "antiferromagnetic"}, "notes_on_the_results": {"notes": ["In 10²¹ V/m², Vzz comes out as −1.53 (asymmetry 0.00) at Ni. That isn't given as a value, since it changes much with the k-points.", "At Pt2, a coarser mesh of k-points changes the gradient by 19%.", "By Löwdin's projections in the DFT code, Pt1's d orbitals hold 8.97 electrons, and dxy + dx²−y² − (dxz + dyz)/2 − dz² is +0.07, with z along the axis of Vzz; Pt2's d orbitals hold 8.96 electrons, and dxy + dx²−y² − (dxz + dyz)/2 − dz² is +0.09, with z along the axis of Vzz; Pt3's d orbitals hold 8.96 electrons, and dxy + dx²−y² − (dxz + dyz)/2 − dz² is +0.08, with z along the axis of Vzz. These counts move charge from anions to cations, so they compare only between sites with like neighbours, and to about 0.03 electron. A positive imbalance makes Vzz more positive, but uneven p orbitals, which aren't counted, often outweigh it.", "The gradient at Pt1, Pt2 and Pt3 is what is left of large parts that cancel.", "At Cr, a coarser mesh of k-points may change the gradient by up to a quarter, or by 0.04 × 10²¹ V/m² where it is small.", "We haven't compared a gradient at Pt1, Pt2 and Pt3 with measurement, so the known error doesn't cover it."]}, "run_times": {"this_property": ["r²SCAN single point with electric field gradients (16 atoms, 768 k-points, spin-polarised): 1.8 min on 16 vCPUs (Intel Xeon).", "r²SCAN single point with electric field gradients on a coarser k-mesh as a check (16 atoms, 392 k-points, spin-polarised): 3.4 min on 4 vCPUs (Intel Xeon).", "r²SCAN single point (16 atoms, 392 k-points, spin-polarised): 34 s on 16 vCPUs (AMD EPYC).", "Together these used 51 vCPU-minutes."]}}